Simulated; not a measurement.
{"series": "dissociative adsorption, as the reaction changes (crystal: GaN; face: (10-10); cover of the other sites: none; a guest atom: with one Al atom in the nearest like top site that isn't bonded to the site; at two bonded surface atoms (bare Ga and bare N))", "what_changes": "the reaction", "about": "These values are gathered from the members' own records, and the series may have further members that aren't given here. A pair of members is compared in the methods that have both. The methods disagree on it if two put it in opposite orders, each by more than any stated margin, and it's otherwise too close to tell if one is within that margin. Signs are counted likewise. A percentage is null where the mean size is within the margin. Agreement between methods doesn't show that they're right.", "quantities": [{"quantity": "the adsorption energy, in eV", "methods_and_checks": ["Plane-wave PAW DFT on slabs in the DFT code, with no zero-point terms. A learned potential proposed the structures, r²SCAN+rVV10 converged them, and any other method is a single point on those. This sort of step missed our check against measurements. Against 3 measured activation energies of hydrides' and HCl's sticking on Si(001) and Ge(001), with zero-point terms added and the lowest of our mechanisms for each, r²SCAN+rVV10 was off by 0.33 eV on average (98% of their mean size), and too low in each. On the same structures the error was 0.26 eV (77%) in HSE06-D3(BJ), 0.21 eV (62%) in rev-vdW-DF2, 0.19 eV (57%) in RPBE. An apparent activation energy of sticking is only a rough measure of the saddle's energy from the gas. RPBE has no dispersion term, so can put a state that dispersion binds, as it does a large adsorbed molecule, far too high. The methods' agreement is therefore also counted without it."], "members": [{"member": "Ga(CH₃)₃(g) → Ga(CH₃)₂* + CH₃*", "r²SCAN+rVV10": -1.68, "HSE06-D3(BJ)": -1.8, "rev-vdW-DF2": -1.37, "RPBE": -0.17, "ωB97M-V": -1.76}, {"member": "NH₃(g) → NH₂* + H*", "note": "Its own record lists a doubt. In its lowest product a fragment is also bonded to a further atom of the surface, and other members may have missed such a form.", "r²SCAN+rVV10": -2.02, "HSE06-D3(BJ)": -1.99, "rev-vdW-DF2": -1.88, "RPBE": -1.41, "ωB97M-V": -1.94}], "agreement": {"margin": 0.03, "all methods but RPBE": {"on_each_member's_sign": {"agree": 2, "disagree": 0}, "on_each_pair's_order": {"agree": 1, "disagree": 0}}, "all methods": {"on_each_member's_sign": {"agree": 2, "disagree": 0}, "on_each_pair's_order": {"agree": 1, "disagree": 0}}, "HSE06-D3(BJ) against r²SCAN+rVV10": {"on_each_member's_sign": {"agree": 2, "disagree": 0}, "on_each_pair's_order": {"agree": 1, "disagree": 0}, "mean_difference": -0.045, "mean_absolute_difference_as_percent_of_the_mean_size": 4.1, "mean_absolute_difference_in_changes_between_members_as_percent_of_their_mean_size": 44.1}, "rev-vdW-DF2 against r²SCAN+rVV10": {"on_each_member's_sign": {"agree": 2, "disagree": 0}, "on_each_pair's_order": {"agree": 1, "disagree": 0}, "mean_difference": 0.225, "mean_absolute_difference_as_percent_of_the_mean_size": 12.2, "mean_absolute_difference_in_changes_between_members_as_percent_of_their_mean_size": 50.0}, "ωB97M-V against r²SCAN+rVV10": {"on_each_member's_sign": {"agree": 2, "disagree": 0}, "on_each_pair's_order": {"agree": 1, "disagree": 0}, "mean_difference": 0.0, "mean_absolute_difference_as_percent_of_the_mean_size": 4.3, "mean_absolute_difference_in_changes_between_members_as_percent_of_their_mean_size": 47.1}, "RPBE against r²SCAN+rVV10": {"on_each_member's_sign": {"agree": 2, "disagree": 0}, "on_each_pair's_order": {"agree": 1, "disagree": 0}, "mean_difference": 1.06, "mean_absolute_difference_as_percent_of_the_mean_size": 57.3, "mean_absolute_difference_in_changes_between_members_as_percent_of_their_mean_size": 264.7}}}, {"quantity": "the reaction energy, in eV", "methods_and_checks": ["Plane-wave PAW DFT on slabs in the DFT code, with no zero-point terms. A learned potential proposed the structures, r²SCAN+rVV10 converged them, and any other method is a single point on those. This sort of step missed our check against measurements. Against 3 measured activation energies of hydrides' and HCl's sticking on Si(001) and Ge(001), with zero-point terms added and the lowest of our mechanisms for each, r²SCAN+rVV10 was off by 0.33 eV on average (98% of their mean size), and too low in each. On the same structures the error was 0.26 eV (77%) in HSE06-D3(BJ), 0.21 eV (62%) in rev-vdW-DF2, 0.19 eV (57%) in RPBE. An apparent activation energy of sticking is only a rough measure of the saddle's energy from the gas. RPBE has no dispersion term, so can put a state that dispersion binds, as it does a large adsorbed molecule, far too high. The methods' agreement is therefore also counted without it."], "members": [{"member": "Ga(CH₃)₃(g) → Ga(CH₃)₂* + CH₃*", "r²SCAN+rVV10": -2.57, "HSE06-D3(BJ)": -2.71, "rev-vdW-DF2": -2.29, "RPBE": -1.2, "ωB97M-V": -2.65}, {"member": "NH₃(g) → NH₂* + H*", "note": "Its own record lists a doubt. In its lowest product a fragment is also bonded to a further atom of the surface, and other members may have missed such a form.", "r²SCAN+rVV10": -2.48, "HSE06-D3(BJ)": -2.45, "rev-vdW-DF2": -2.32, "RPBE": -1.87, "ωB97M-V": -2.47}], "agreement": {"margin": 0.03, "all methods but RPBE": {"on_each_member's_sign": {"agree": 2, "disagree": 0}, "on_each_pair's_order": {"agree": 0, "disagree": 0, "too_close_to_tell": 1}}, "all methods": {"on_each_member's_sign": {"agree": 2, "disagree": 0}, "on_each_pair's_order": {"agree": 0, "disagree": 1}}, "HSE06-D3(BJ) against r²SCAN+rVV10": {"on_each_member's_sign": {"agree": 2, "disagree": 0}, "on_each_pair's_order": {"agree": 1, "disagree": 0}, "mean_difference": -0.055, "mean_absolute_difference_as_percent_of_the_mean_size": 3.4, "mean_absolute_difference_in_changes_between_members_as_percent_of_their_mean_size": 188.9}, "rev-vdW-DF2 against r²SCAN+rVV10": {"on_each_member's_sign": {"agree": 2, "disagree": 0}, "on_each_pair's_order": {"agree": 0, "disagree": 0, "too_close_to_tell": 1}, "mean_difference": 0.22, "mean_absolute_difference_as_percent_of_the_mean_size": 8.7, "mean_absolute_difference_in_changes_between_members_as_percent_of_their_mean_size": 133.3}, "ωB97M-V against r²SCAN+rVV10": {"on_each_member's_sign": {"agree": 2, "disagree": 0}, "on_each_pair's_order": {"agree": 1, "disagree": 0}, "mean_difference": -0.035, "mean_absolute_difference_as_percent_of_the_mean_size": 1.8, "mean_absolute_difference_in_changes_between_members_as_percent_of_their_mean_size": 100.0}, "RPBE against r²SCAN+rVV10": {"on_each_member's_sign": {"agree": 2, "disagree": 0}, "on_each_pair's_order": {"agree": 0, "disagree": 1}, "mean_difference": 0.99, "mean_absolute_difference_as_percent_of_the_mean_size": 39.2, "mean_absolute_difference_in_changes_between_members_as_percent_of_their_mean_size": 844.4}}}]}